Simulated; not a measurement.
{"formula": "Mn3Ti3Sb2O16", "space_group": "P1", "property": "Mössbauer parameters", "of": {"nucleus": "121Sb"}, "method": {"name": "r²SCAN", "program": "dft", "known_error": "In our tests its isomer shifts missed 16 measured ones by 0.5 mm/s on average, and its quadrupole couplings missed 83 measured ones of various elements, three of them Sb's, by 10% in the median."}, "notes": ["The parameters are for atoms at rest. Velocities are for the γ ray of 37.13 keV. They are calculated without the U, on the structure and in the magnetic order that r²SCAN+U gave. The coupling is eQVzz, for the ground level's tabulated quadrupole moment Q of −543 mb (Stone, IAEA, INDC(NDS)-0833, 2021). A site's number counts its element's sites in the structure's order.", "The hyperfine field rests on the calculated magnetic order, leaves out its orbital and dipolar parts, and isn't given as a value. At Sb in Pd₂MnSb it was 15% too large (Phys. Rev. C 13, OSTI 7362589).", "The isomer shift is against InSb, from the density at the nucleus by a straight line that is fitted to the measured shifts of 16 sites. In our tests that line put InSb itself at +0.47 mm/s, and not at zero. How well it ranks similar crystals hasn't been tested.", "Spin–orbit coupling is left out, which can move the gradients at and beside Sb. In our tests it moved some heavy elements' by next to nothing, and Bi's in Bi₂Se₃ by over half.", "The gradients are those of the magnetic state, whose order, uneven filling of the orbitals or slight distortion can give a site a gradient or an asymmetry that the structure's symmetry forbids.", "The remaining notes are on the crystal's structure and ground state.", "In our tests on oxides, the gap in r²SCAN with a U missed measured ones by 0.5 eV on average, and was about as often too wide as too narrow.", "r²SCAN+U can choose the wrong magnetic order, or give one to a crystal that really has none."], "caution": "The crystal's structure or ground state is in some doubt; see the notes after the results.", "values": {"sites": {"Sb1": {"isomer_shift_mm_per_s": 7.75, "quadrupole_coupling_mm_per_s": 2.49, "Vzz_1e21_V_per_m2": -5.69, "asymmetry": 0.28, "Vzz_axis": "at 31° to its shortest bond (to O)", "contact_hyperfine_field_T": null}, "Sb2": {"isomer_shift_mm_per_s": 7.77, "quadrupole_coupling_mm_per_s": 2.66, "Vzz_1e21_V_per_m2": -6.07, "asymmetry": 0.69, "Vzz_axis": "at 45° to its shortest bond (to O)", "contact_hyperfine_field_T": null}}, "mean_isomer_shift_mm_per_s": 7.76}, "structure": {"cell": {"a": 5.854, "b": 5.935, "c": 9.24, "alpha": 90.74, "beta": 90.37, "gamma": 119.03}, "sites": [["Mn", "1a", 0, 0, 0], ["Mn", "1a", 0.1642, 0.3296, 0.4961], ["Mn", "1a", 0.5014, 0.5122, 0.0025], ["Ti", "1a", 0.1729, 0.8293, 0.5043], ["Ti", "1a", 0.5116, 0.0179, 0.0018], ["Ti", "1a", 0.6717, 0.3353, 0.5036], ["Sb", "1a", 0.0106, 0.5103, 0.7814], ["Sb", "1a", 0.6627, 0.8143, 0.2781], ["O", "1a", 0.1716, 0.8349, 0.896], ["O", "1a", 0.1829, 0.3567, 0.889], ["O", "1a", 0.2949, 0.6711, 0.6369], ["O", "1a", 0.332, 0.1684, 0.5928], ["O", "1a", 0.3363, 0.1805, 0.0938], ["O", "1a", 0.3727, 0.6849, 0.1254], ["O", "1a", 0.504, 0.4984, 0.3932], ["O", "1a", 0.5067, 0.9856, 0.3958], ["O", "1a", 0.6667, 0.8259, 0.9016], ["O", "1a", 0.6794, 0.3415, 0.8955], ["O", "1a", 0.7853, 0.6513, 0.1316], ["O", "1a", 0.8036, 0.1093, 0.1344], ["O", "1a", 0.85, 0.6416, 0.6311], ["O", "1a", 0.8591, 0.2198, 0.6332], ["O", "1a", 0.9851, 0.9649, 0.3896], ["O", "1a", 0.9992, 0.4918, 0.398]], "relaxed_in": "r²SCAN+U (U = 1.7 eV on Mn and 1.4 eV on Ti)", "starting_structure": "a calculated one from the Alexandria database"}, "ground_state": {"method": "r²SCAN+U", "program": "dft", "energy_above_hull_meV_per_atom": 111, "magnetic_order": "ferromagnetic"}, "notes_on_the_results": {"notes": ["At Sb1 the calculation gives a contact hyperfine field of +24.6 T, counted as positive along the crystal's net spin moment.", "At Sb2 the calculation gives a contact hyperfine field of +27.9 T, counted as positive along the crystal's net spin moment.", "By Löwdin's projections, Sb1's valence shell holds 1.00 s and 1.73 p electrons, of which the p orbital along the axis of Vzz holds 0.59 electrons, and the two across it 0.57 each on average; Sb2's valence shell holds 1.00 s and 1.74 p electrons, of which the p orbital along the axis of Vzz holds 0.59 electrons, and the two across it 0.57 each on average. These counts move charge from anions to cations, so they compare only between sites with like neighbours, and to about 0.03 electron. In our tests an imbalance of under 0.2 electron followed the gradient poorly. In a few test crystals an s electron was worth about −19 mm/s of shift, and a p electron +1.", "The remaining notes are on the crystal's structure and ground state.", "The electrons with a U may settle in several states, and this is the lowest that a search found in this cell."]}, "run_times": {"this_property": ["r²SCAN single point, 3 runs (24 atoms, spin-polarised): from 38 s (40 k-points) to 2.5 min (168 k-points) on 16 vCPUs (AMD EPYC), summing to 5.2 min.", "r²SCAN single point with electric field gradients (24 atoms, 168 k-points, spin-polarised): 1.8 min on 16 vCPUs (AMD EPYC).", "Together these used 1.9 vCPU-hours."]}}